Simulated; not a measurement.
{"formula": "V3Mo3B4", "space_group": "Amm2", "property": "electric field gradients and quadrupole couplings", "method": {"name": "r²SCAN", "program": "dft", "known_error": "In our tests on 74 crystals, 83 quadrupole couplings of various elements lay typically 10% from the measured ones, and within 25% four times in five, though small ones can be far off."}, "notes": ["The gradients are for atoms at rest. Vzz is the tensor's principal value of largest size. A coupling is the size of eQVzz/h, for the isotope's tabulated quadrupole moment Q (Stone, IAEA, INDC(NDS)-0833, 2021). A site's number counts its element's sites in the structure's order."], "caution": "Some of these results are doubtful; see the notes after them.", "values": {"sites": {"V1": {"Vzz_1e21_V_per_m2": 1.06, "asymmetry": 0.86, "isotope": "51V", "quadrupole_coupling_size_MHz": 1.34, "highest_NQR_line_MHz": 0.263}, "V2": {"Vzz_1e21_V_per_m2": -0.51, "asymmetry": 0.67, "isotope": "51V", "quadrupole_coupling_size_MHz": 0.642, "highest_NQR_line_MHz": 0.131}, "Mo1": {"Vzz_1e21_V_per_m2": 1.73, "asymmetry": 0.89, "isotope": "95Mo", "quadrupole_coupling_size_MHz": 0.919, "highest_NQR_line_MHz": 0.247}, "Mo2": {"Vzz_1e21_V_per_m2": 1.71, "asymmetry": 1.0, "isotope": "95Mo", "quadrupole_coupling_size_MHz": 0.907, "highest_NQR_line_MHz": 0.24}, "B1": {"Vzz_1e21_V_per_m2": -0.26, "asymmetry": 0.28, "Vzz_axis": "along b", "isotope": "11B", "quadrupole_coupling_size_MHz": 0.254, "highest_NQR_line_MHz": 0.128}, "B2": {"Vzz_1e21_V_per_m2": 0.13, "asymmetry": 0.94, "Vzz_axis": "along c (towards a neighbouring B)", "isotope": "11B", "quadrupole_coupling_size_MHz": 0.127, "highest_NQR_line_MHz": 0.072}, "B3": {"Vzz_1e21_V_per_m2": -0.11, "asymmetry": 0.45, "Vzz_axis": "at 63° to its shortest bond (to B)", "isotope": "11B", "quadrupole_coupling_size_MHz": 0.106, "highest_NQR_line_MHz": 0.055}}}, "structure": {"cell": {"a": 3.096, "b": 8.244, "c": 8.263}, "sites": [["V", "2a", 0, 0, 0], ["V", "4e", 0.5, 0.2477, 0.0721], ["Mo", "2a", 0, 0, 0.6452], ["Mo", "4d", 0, 0.1789, 0.3217], ["B", "2b", 0.5, 0, 0.2052], ["B", "2b", 0.5, 0, 0.4343], ["B", "4e", 0.5, 0.1101, 0.8271]], "relaxed_in": "r²SCAN", "starting_structure": "a calculated one from the Alexandria database"}, "ground_state": {"method": "r²SCAN", "program": "dft", "energy_above_hull_meV_per_atom": 0, "magnetic_order": "none"}, "notes_on_the_results": {"notes": ["By Löwdin's projections, B1's p orbital along the axis of Vzz holds 0.95 electrons, and the two across it 0.88 each on average; B2's p orbital along the axis of Vzz holds 0.86 electrons, and the two across it 0.91 each on average; B3's p orbital along the axis of Vzz holds 0.93 electrons, and the two across it 0.89 each on average. These counts move charge from anions to cations, so they compare only between sites with like neighbours, and to about 0.03 electron. In our tests an imbalance of under 0.2 electron followed the gradient poorly.", "At V1, V2, Mo1 and Mo2, a coarser mesh of k-points may change the gradient by up to a quarter, or by 0.04 × 10²¹ V/m² where it is small.", "Where the asymmetry is near 1, Vzz's sign and axis say little."]}, "run_times": {"this_property": ["r²SCAN single point with electric field gradients, 2 runs (10 atoms): 19 s (1,782 k-points) and 30 s (3,528 k-points) on 16 vCPUs (AMD EPYC).", "r²SCAN single point (10 atoms, 800 k-points): 46 s on 4 vCPUs (AMD EPYC).", "Together these used 16 vCPU-minutes."]}}